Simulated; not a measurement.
{"formula": "SrMg3SnN4", "space_group": "Cm", "property": "spin–orbit splittings at the band edges", "method": {"name": "r²SCAN with spin–orbit coupling", "program": "dft", "known_error": "In our tests on 11 semiconductors with no atom heavier than tellurium, r²SCAN's split-off energies were typically 5% under the measured ones (in Carrier and Wei, arXiv:cond-mat/0403409), while its gaps are usually too narrow, and its spin splittings have had only one test against measurement (Sakano et al., arXiv:1205.3005)."}, "notes": ["The bands, and so the gap, were made self-consistent with spin–orbit coupling, with no atom moved.", "Coordinates of k are in the reciprocal axes of the conventional cell.", "The remaining notes are on the crystal's structure and ground state.", "The gap in r²SCAN is typically 20 to 30% too narrow, by our tests."], "values": {"r²SCAN_gap_without_the_coupling_eV": 1.4, "r²SCAN_gap_with_the_coupling_eV": 1.4, "valence_top_at": "zone-boundary point k = (0, 0, 0.5)", "conduction_bottom_at": "Γ", "valence_spin_splitting_meV": 0, "valence_spin_splitting_coefficient_α_eV_Å": "under 0.05", "conduction_spin_splitting_meV": 0, "conduction_spin_splitting_coefficient_α_eV_Å": 0.05}, "structure": {"cell": {"a": 12.083, "b": 3.453, "c": 8.53, "beta": 134.4}, "sites": [["Sr", "2a", 0, 0, 0], ["Mg", "2a", 0.176, 0, 0.8396], ["Mg", "2a", 0.3687, 0, 0.5541], ["Mg", "2a", 0.8035, 0, 0.1846], ["Sn", "2a", 0.6291, 0, 0.458], ["N", "2a", 0.2334, 0, 0.6591], ["N", "2a", 0.3999, 0, 0.1829], ["N", "2a", 0.5886, 0, 0.8559], ["N", "2a", 0.7475, 0, 0.3628]], "relaxed_in": "r²SCAN", "starting_structure": "a calculated one, made by putting other elements into a structure from the Materials Project or the Crystallography Open Database and relaxing it with the learned potential PET-OMat"}, "ground_state": {"method": "r²SCAN", "program": "dft", "energy_above_hull_meV_per_atom": 34, "magnetic_order": "none"}, "notes_on_the_results": {"notes": ["Without the coupling, neither edge is a threefold level that lies clear of the other bands, so no split-off energy is given.", "Spins at the valence edge: the band's two branches lie within 1 meV of each other. Near the zone-boundary point k = (0, 0, 0.5) they have no splitting that is linear in k, or one with a coefficient under 0.05 eV Å. The fit gives about 0.020, which is too small to be resolved here.", "Spins at the conduction edge: the band's two branches lie within 1 meV of each other. Near Γ they part by 2αk, with a linear coefficient α of 0.05 eV Å along [0 1 0], under 0.05 roughly along [2 0 3], and next to nothing at right angles to both. The spins circle round the point at right angles to k, in Rashba's pattern. Their component along any one axis makes up at most 72% of their squared length, with each direction of k weighted by its splitting squared. Rashba's pattern makes up 91% of the spins' squared length, with the same weights.", "The remaining notes are on the crystal's structure and ground state.", "The crystal lies 34 meV per atom above another structure of this formula, one built by analogy with a form of SrMg₃SiN₄, in space group I4_1/a."]}, "run_times": {"this_property": ["r²SCAN+SOC single point with band energies (9 atoms, 81 k-points, with a search for the band edges over many further k-points): 19 s on 16 vCPUs (AMD EPYC)."]}}